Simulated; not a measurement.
{"formula": "BaIn3Sn", "space_group": "Imm2", "property": "electric field gradients and quadrupole couplings", "method": {"name": "r²SCAN", "program": "dft", "known_error": "In our tests on 74 crystals, 83 quadrupole couplings of various elements lay typically 10% from the measured ones, and within 25% four times in five, though small ones can be far off."}, "notes": ["The gradients are for atoms at rest. Vzz is the tensor's principal value of largest size. A coupling is the size of eQVzz/h, for the isotope's tabulated quadrupole moment Q (Stone, IAEA, INDC(NDS)-0833, 2021). A site's number counts its element's sites in the structure's order.", "Spin–orbit coupling is left out, which can move the gradients at and beside In and Sn. In our tests it moved some heavy elements' by next to nothing, and Bi's in Bi₂Se₃ by over half.", "The remaining notes are on the crystal's structure and ground state.", "r²SCAN puts grey tin, the reference for Sn, about 0.1 eV per atom too far below white tin, the metal (against the real difference in Mehl et al., arXiv:2010.07168). So a metal's formation energy can be about 0.1 eV too high for each Sn atom, as our fit to measured intermetallics also finds, with a wide scatter. That changes its energy above the hull only where elemental Sn is a competing phase."], "caution": "Some of these results are doubtful; see the notes after them.", "values": {"sites": {"Ba": {"Vzz_1e21_V_per_m2": -1.82, "asymmetry": 0.71, "isotope": "137Ba", "quadrupole_coupling_size_MHz": 10.4, "highest_NQR_line_MHz": 5.61}, "In1": {"Vzz_1e21_V_per_m2": -1.71, "asymmetry": 0.32, "Vzz_axis": "along a", "isotope": "115In", "quadrupole_coupling_size_MHz": 31.9, "highest_NQR_line_MHz": 5.28}, "In2": {"Vzz_1e21_V_per_m2": -7.15, "asymmetry": 0.36, "Vzz_axis": "along c", "isotope": "115In", "quadrupole_coupling_size_MHz": 133, "highest_NQR_line_MHz": 22.0}, "In3": {"Vzz_1e21_V_per_m2": 7.7, "asymmetry": 0.92, "Vzz_axis": "along b", "isotope": "115In", "quadrupole_coupling_size_MHz": 144, "highest_NQR_line_MHz": 22.2}, "Sn": {"Vzz_1e21_V_per_m2": 1.96, "asymmetry": 0.52}}}, "structure": {"cell": {"a": 5.099, "b": 5.31, "c": 11.499}, "sites": [["Ba", "2a", 0, 0, 0], ["In", "2a", 0, 0, 0.3689], ["In", "2b", 0, 0.5, 0.2527], ["In", "2b", 0, 0.5, 0.7423], ["Sn", "2a", 0, 0, 0.6169]], "relaxed_in": "r²SCAN", "starting_structure": "a calculated one from the Alexandria database"}, "ground_state": {"method": "r²SCAN", "program": "dft", "energy_above_hull_meV_per_atom": 15, "magnetic_order": "none"}, "notes_on_the_results": {"notes": ["At In1, a coarser mesh of k-points changes the gradient by 7%.", "By Löwdin's projections, In1's p orbital along the axis of Vzz holds 0.76 electrons, and the two across it 0.73 each on average; In2's p orbital along the axis of Vzz holds 0.73 electrons, and the two across it 0.59 each on average; In3's p orbital along the axis of Vzz holds 0.56 electrons, and the two across it 0.69 each on average. These counts move charge from anions to cations, so they compare only between sites with like neighbours, and to about 0.03 electron. In our tests an imbalance of under 0.2 electron followed the gradient poorly.", "At Ba and Sn, a coarser mesh of k-points may change the gradient by up to a quarter, or by 0.04 × 10²¹ V/m² where it is small.", "Where the asymmetry is near 1, Vzz's sign and axis say little."]}, "run_times": {"this_property": ["r²SCAN single point with electric field gradients (5 atoms, 2,560 k-points): 25 s on 16 vCPUs (AMD EPYC).", "r²SCAN single point with electric field gradients (5 atoms, 1,176 k-points): 31 s on 4 vCPUs (AMD EPYC).", "r²SCAN single point (5 atoms, 600 k-points): 27 s on 4 vCPUs (AMD EPYC).", "Together these used 11 vCPU-minutes."]}}